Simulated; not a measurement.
{"formula": "MgCuSn", "space_group": "F-43m", "property": "electron–phonon coupling and superconductivity", "method": {"name": "Harmonic phonons and their coupling to the electrons by linear response in PBEsol, with spin–orbit coupling, and then the isotropic Eliashberg equations, with an assumed μ* of 0.13, the conventional value (arXiv:cond-mat/9604124), which we take at the phonons' root mean square energy", "program": "our DFT code", "known_error": "In our tests on 11 heavy superconductors it gave 0.4 to 3.4 times the measured transition temperatures, and typically 0.8 times."}, "notes": ["The mesh of phonons stands for a supercell 13 Å wide. The electrons' smearing of 0.4 eV, with which the phonons were calculated, can hide a weak charge-density wave. For the sums over the Fermi surface, the phonons and their coupling were interpolated onto a much denser mesh.", "A transition temperature of zero means that none was found down to 0.1 K.", "It's in PBEsol since we don't run r²SCAN's linear response with spin–orbit coupling."], "caution": "Some of these results are doubtful; see the notes after them.", "structure": {"cell": {"a": 6.178}, "sites": [["Mg", "4a", 0, 0, 0], ["Cu", "4c", 0.25, 0.25, 0.25], ["Sn", "4b", 0.5, 0.5, 0.5]], "relaxed_in": "r²SCAN", "starting_structure": "a calculated one from the Materials Project"}, "values": {"electron_phonon_coupling_lambda": 0.26, "lambda_by_the_element_that_moves": {"Mg": 0.06, "Cu": 0.09, "Sn": 0.11}, "three_lowest_branches_share_of_lambda_percent": 45, "most_strongly_coupled_share_of_the_zone_that_gives_half_of_lambda_percent": 37, "superconducting_temperature_K": 0.0, "superconducting_temperature_at_other_mu_star_K": {"0.10": 0, "0.16": 0}, "superconducting_temperature_anisotropic_K": 0.0, "sommerfeld_coefficient_with_phonon_enhancement_mJ_per_K2_per_mol_of_formula_units": 3.0, "states_of_both_spins_at_fermi_level_per_eV_per_atom": 0.34, "plasma_energy_eV": 6.9, "root_mean_square_fermi_speed_1e6_m_per_s": 1.02, "coupling_weighted_logarithmic_mean_phonon_energy_meV": 15, "coupling_weighted_root_mean_square_phonon_energy_meV": 19, "lambda_times_mean_square_phonon_energy_meV2": 91, "phonon_energy_below_which_half_of_lambda_lies_meV": 17, "highest_phonon_energy_meV": 31}, "ground_state": {"method": "r²SCAN", "program": "our DFT code", "energy_above_hull_meV_per_atom": 0, "magnetic_order": "none"}, "repeats": [{"of": "Eliashberg theory", "report": ["Superconductivity: ABINIT couldn't repeat it. The repeat isn't set up for spin–orbit coupling."]}], "notes_on_the_results": {"notes": ["The values aren't for the structure given, but for the one to which it relaxes again in PBEsol without spin–orbit coupling, where its volume is 1.2% smaller.", "With an eighth of the points on the mesh for the Fermi surface, λ comes out 2% lower. The full mesh's density of states is within 3% of the converged one. The phonons' own mesh wasn't refined. The phonons were calculated directly at none of the wavevectors that would double the primitive cell, so an instability there could be missed.", "The remaining notes are on the crystal's structure and ground state.", "Learned potentials relaxed some other structures of this formula and put them higher, and DFT didn't calculate them, so one may still be lower."]}, "run_times": {"this_property": ["Our DFT code, PBEsol single point (3 atoms, 6×6×6 k-mesh): 3 s on 4 vCPUs (AMD EPYC).", "Our DFT code, PBEsol relaxation, 2 runs (3 atoms, 4 steps): 6 s (9×9×9 k-mesh) and 9 s (15×15×15 k-mesh) on 4 vCPUs (AMD EPYC).", "Our DFT code, PBEsol+SOC DFPT electron–phonon coupling with its ground state, Boltzmann resistivity and Eliashberg equations (3 atoms, 9×9×9 k-mesh, 3×3×3 q-mesh, 22×22×22 fine k- and q-mesh): 7.6 min on 60 vCPUs (Intel Xeon).", "Together these used 7.6 vCPU-hours."]}}